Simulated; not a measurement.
{"formula": "Rb2CeYSe4", "space_group": "P2/m", "property": "Bader charges", "method": {"name": "r²SCAN+rVV10, with Bader's analysis of the density", "program": "our DFT code", "known_error": "In our tests on over 100 crystals, our DFT code's and VASP's mean charges of an element differed by 0.01 e in the median, and by about 0.3 e at most, in perchlorates, where our DFT code's match a calculation with all the electrons."}, "notes": ["A Bader charge is not an oxidation state: in a salt it's usually smaller, and in an alloy it also counts how the atoms share the space.", "Our own script averages the atoms' charges, and gives any maximum of the density on a bond between two like atoms of a non-metal or metalloid to those atoms.", "The remaining notes are on the crystal's structure and ground state.", "r²SCAN leaves the 4f electron of trivalent Ce at the Fermi level, which can make an insulator a metal. A partly filled 4f shell has several states in r²SCAN, and a calculation can end in one that is up to 0.1 eV per atom above the lowest.", "r²SCAN+rVV10 can choose the wrong magnetic order, or give one to a crystal that really has none."], "caution": "The crystal's structure or ground state is in some doubt; see the notes after the results.", "values": {"mean_charges_e": {"Rb": 0.79, "Ce": 1.81, "Y": 1.98, "Se": -1.34}, "mean_basin_volumes_Å3": {"Rb": 28.6, "Ce": 21.3, "Y": 15.7, "Se": 39.5}}, "structure": {"cell": {"a": 7.445, "b": 4.296, "c": 8.269, "beta": 107.42}, "sites": [["Rb", "1a", 0, 0, 0], ["Rb", "1e", 0.5, 0.5, 0], ["Ce", "1f", 0, 0.5, 0.5], ["Y", "1g", 0.5, 0, 0.5], ["Se", "2m", 0.2427, 0, 0.7018], ["Se", "2n", 0.2751, 0.5, 0.3013]], "relaxed_in": "r²SCAN+rVV10", "starting_structure": "a calculated one from the Alexandria database"}, "ground_state": {"method": "r²SCAN+rVV10", "program": "our DFT code", "energy_above_hull_meV_per_atom": 6, "magnetic_order": "antiferromagnetic", "kind_of_order_is_decided_in_this_method": false}, "notes_on_the_results": {"notes": ["The remaining notes are on the crystal's structure and ground state.", "The magnetic order is undecided, since the lowest states are too close to rank with confidence.", "The gap depends on the order: in r²SCAN+rVV10 and on the same k-points, another state, with a net moment of 1.0 μB per formula unit, has a gap that is 0.07 eV narrower.", "Beside the open 4f shell of trivalent Ce, the gap in r²SCAN+rVV10 usually opens at the 4f levels, and one of this size was typically a third of HSE06's in our tests."]}, "run_times": {"this_property": ["Our DFT code, r²SCAN+rVV10 single point with Bader charges (16 atoms, 80 k-points, spin-polarised): 34 s on 16 vCPUs (AMD EPYC)."]}}